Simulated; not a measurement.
{"formula": "Co2Zn", "space_group": "I4/mmm", "property": "relaxed structure and formation energy", "method": {"name": "r²SCAN", "program": "dft", "known_error": "On magnetic metals in our tests, it missed measured formation enthalpies by 0.08 eV per atom and volumes by 2% on average. Its competing phases and elements may have used any of our builds. Put on one zero, their energies agreed within 0.13 meV per atom in nine of ten, but about one magnetic run in fifty ended in another state."}, "notes": ["A learned potential took the relaxation's first steps, and DFT finished it. No distortion of lower symmetry was looked for, except any that an order of spins or orbitals brings, so the crystal may be unstable against one.", "The hull is built from a list of measured and predicted phases of these elements, in the same method. Most of those were relaxed by a learned potential and then loosely by DFT, which in a few left the potential's cell as it was.", "In our tests the cohesive energies of 22 transition metals missed by 0.4 eV per atom on average, and a compound carries its elements' errors in proportion.", "The states at the Fermi level are averaged over about 0.1 eV.", "The formation energy is relative to ferromagnetic fcc Co (lower in r²SCAN than its usual form) and hcp Zn.", "r²SCAN puts the magnetic metals Cr, Fe and Co too low in energy beside many of their compounds, so one that has been made can seem unstable, most of all where that element is among its competing phases. In our tests, the formation energies of CoSb, Co₂P, Zr₂Co, HfCo₂, FeGe, FeSi and Cr₃Si lay about 0.1 to 0.2 eV per atom above measured ones, but those of Pt's alloys with Cr or Fe (CrPt₃, FePt, FePt₃ and Fe₃Pt) lay about as far below.", "r²SCAN can give a metal moments that are too large, or that the real one lacks, and can choose the wrong order."], "caution": "Some of these results are doubtful; see the notes after them.", "structure": {"cell": {"a": 2.857, "c": 8.615}, "sites": [["Co", "4e", 0, 0, 0.3201], ["Zn", "2a", 0, 0, 0]], "relaxed_in": "r²SCAN", "before_relaxation": {"source": "a calculated one from the Alexandria database", "space_group": "Immm", "cell": {"a": 2.615, "b": 3.425, "c": 7.866}, "sites": [["Co", "4i", 0, 0, 0.3248], ["Zn", "2a", 0, 0, 0]]}}, "values": {"formation_energy_eV_per_atom": 0.019, "energy_above_hull_meV_per_atom": 58, "cohesive_energy_eV_per_atom": 3.62, "band_gap_eV": 0.0, "states_at_fermi_level_per_eV_per_atom": 0.8, "unenhanced_sommerfeld_coefficient_mJ_per_K2_per_mol_of_atoms": 1.88, "density_g_per_cm3": 8.66, "volume_Å3_per_atom": 11.72, "magnetic_order": "ferromagnetic", "kind_of_order_is_decided_in_this_method": true, "net_moment_μB_per_formula_unit": 3.57, "dimensions_of_bonding": 3, "is_polar": false, "nearest_neighbours_Å": {"Co–Co": 2.35, "Co–Zn": 2.55}, "neighbours": {"Co": "4 Co at 2.35 Å and 5 Zn (4 at 2.55 and 1 at 2.76 Å)", "Zn": "10 Co (8 at 2.55 and 2 at 2.76 Å) and 4 Zn at 2.86 Å"}, "lowest_mixture_of_other_formulas": [{"formula": "Co2Zn3", "space_group": "P4_132", "share_of_atoms": 0.556, "formation_energy_eV_per_atom": -0.069, "structure_is_from": "our own calculations"}, {"formula": "Co", "share_of_atoms": 0.444}], "energy_above_that_mixture_meV_per_atom": 58}, "notes_on_the_results": {"notes": ["The crystal's relaxation moved far from the starting structure.", "The crystal's relaxation began in space group Immm with 3 atoms in the primitive cell, and ended within 0.03 Å of the higher symmetry of space group I4/mmm.", "Another structure of this formula, one from Alexandria in space group I4/mmm too, with much the same sites but 2% smaller in volume, lies 8 meV per atom below the crystal. That structure has a formation energy of 0.012 eV per atom and 11.5 Å³ per atom, and is listed with 3 atoms in its primitive cell. On its own mesh of k-points, that structure's gap is zero in r²SCAN."]}, "run_times": {"relaxation_and_ground_state": ["The learned potential PET-OMat, first guess at the structure, which DFT may not use (3 atoms): 11 s on 4 vCPUs (Intel Xeon).", "r²SCAN single point, 22 runs: from 4 s (3 atoms, 1,125 k-points, light settings) to 21 s (6 atoms, 600 k-points, spin-polarised, light settings) on 4 vCPUs (AMD EPYC), summing to 4.5 min.", "r²SCAN single point, 10 runs (spin-polarised): from 7 s (6 atoms, 800 k-points, light settings) to 22 s (12 atoms, 720 k-points) on 16 vCPUs (AMD EPYC), summing to 1.9 min.", "r²SCAN relaxation, 3 runs (3 atoms, spin-polarised): from 19 s (1,125 k-points, 8 steps) to 35 s (1,125 k-points, 12 steps) on 4 vCPUs (AMD EPYC), summing to 78 s.", "r²SCAN relaxation, 8 runs (spin-polarised): from 10 s (6 atoms, 576 k-points, 8 steps) to 27 s (12 atoms, 300 k-points, 7 steps) on 16 vCPUs (AMD EPYC), summing to 2.5 min.", "r²SCAN single point with band energies (3 atoms, 6,561 k-points, bands at 544 k-points, spin-polarised): 11 s on 16 vCPUs (AMD EPYC).", "Together these used 98 vCPU-minutes."]}}